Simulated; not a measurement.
{"reaction": "SiH3(NEt2) → SiH3(NHEt) + C2H4", "what": "Loss of an alkene from NEt2 in (diethylamino)silane, in the gas", "ligands": {"NEt2": "diethylamido", "NHEt": "ethylamido"}, "about": "Each species is calculated as one uncharged molecule in vacuum, in its lowest form found, whatever its form in a real solid, liquid or vapour. Molecules are chosen to fill series, and some have never been made.", "series": ["Loss of an alkene from NEt2 in MH3(NEt2), in the gas", "Loss of an alkene from X in SiH3X, in the gas", "Loss of an alkene from NEt2 in Si(NEt2)Z3, in the gas"], "method": {"program": "The DFT code, in Gaussian basis sets, with all electrons and scalar relativity (X2C).", "structures": "Shapes, conformers and spins were searched with the learned potential OrbMol-v2. The lowest few of each spin were then relaxed in PBE0-D3(BJ), which also gave the harmonic vibrations. That used x2c-TZVPPall on C and H, and the energies' basis on other atoms.", "energies": "Single points on those structures, each with a search for lower electronic states, in x2c-TZVPPall (quadruple zeta from K on) with added diffuse functions, and with no counterpoise correction. Open shells are unrestricted, and so is a singlet where that lowers it. Each species has the spin that is lowest in ωB97M-V, which is the main method. ωB97M(2) is a double hybrid.", "CCSD(T)": "On restricted Hartree–Fock orbitals, in x2c-TZVPPall, plus MP2's change on going to x2c-QZVPPall with added diffuse functions. Hf to Hg instead have cc-pwCVTZ-PP and cc-pwCVQZ-PP, with core potentials. The valence is correlated, with any shells just under it, and the rest is frozen. It isn't extrapolated to a complete basis.", "thermal_terms": "An ideal gas at 1 bar, of rigid rotors with PBE0-D3(BJ)'s unscaled harmonic vibrations. The entropy of modes under about 100 cm⁻¹ is damped by Grimme's formula. Only one conformer counts, so entropies and free energies of floppy molecules are rough. All the methods share these terms, and the spin–orbit shift.", "charges_and_bond_orders": "Intrinsic charges and spin populations come from the DFT code's own form of intrinsic atomic orbitals, and bond orders are Wiberg–Mayer indices in similar orbitals.", "spin_orbit_coupling": "Only degenerate radicals' first-order lowering is counted, from their PBE0 orbitals, or for a free atom from the DFT code's built-in PBE atom."}, "check_against_measurements": "This kind of step is unchecked, as the check had no such case. On 16 measured enthalpies of reductive elimination (of H2, CH4, SiH4 or a halogen, mostly from groups 13 and 14), ωB97M-V is off by a mean of 11 kJ/mol (3.7%), and passes the marks that were set beforehand.", "check_of_the_search": "Of 139 random reactions that were searched again, with 2.5 times the effort and other random starts, 0 of 263 species and 2 of 32 saddles came out over 4 kJ/mol lower. The largest fall in a barrier was 41 kJ/mol (13%). The reaction enthalpies moved by a mean of 0.1 kJ/mol (0.04%). That leaves out 1 whose repeat hadn't ended.", "products_less_reactants": {"enthalpy_at_298_K_kJ_per_mol": {"ωB97M-V": 72.0, "PBE0-D3(BJ)": 85.6, "r²SCAN-D4": 75.8, "ωB97M(2)": 74.0, "CCSD(T)": 69.0}, "agreement": "The 5 values agree on its sign. They span 17 kJ/mol, or 23% of ωB97M-V's.", "its_parts_kJ_per_mol": {"ωB97M-V electronic energy": 83.1, "spin–orbit shift": 0.0, "PBE0-D3(BJ) zero-point energy": -14.8, "heating to 298 K": 3.8}, "PBE0-D3(BJ)_entropy_at_298_K_J_per_mol_K": 163, "ωB97M-V_Gibbs_energy_at_1_bar_kJ_per_mol": {"298 K": 23, "500 K": -11, "700 K": -45}, "D3(BJ)_dispersion's_part_of_PBE0's_value_kJ_per_mol": 13.0}, "barrier": {"path": "One step, in the reactant's spin, in which a hydrogen moves from the alkyl group's second carbon to the ligand's donor atom, whose bond to that group breaks. No other mechanism was searched, and one may be faster.", "search": "It's the lowest found in 24 tries with the learned potential OrbMol-v2, refined in PBE0-D3(BJ). Only the potential's own saddle, which lies close by, was followed downhill to both sides.", "check_against_measurements": "This kind of step is unchecked, as the check had no such case. A check on 9 measured activation energies (of β-hydride elimination from alkyls of B, Al and Ga, and of the decay of SiH4, Si2H6 and GeH4) missed its marks, as only 5 gave a saddle in PBE0. With ωB97M-V added for such saddles, 9 of the same cases give one, and ωB97M-V is off by a mean of 10 kJ/mol (6.3%), and most on Si2H6, whose saddle lies under its products. Its changes between like molecules are 83% off, and too few are clear for a verdict.", "from_the_separate_reactants_to_the_saddle_without_tunnelling": {"enthalpy_at_298_K_kJ_per_mol": {"ωB97M-V": 285.7, "PBE0-D3(BJ)": 280.2, "r²SCAN-D4": 273.3, "ωB97M(2)": 286.9, "CCSD(T)": 285.9}, "agreement": "The 5 values agree on its sign. They span 14 kJ/mol, or 5% of ωB97M-V's.", "its_parts_kJ_per_mol": {"ωB97M-V electronic energy": 302.8, "spin–orbit shift": 0.0, "PBE0-D3(BJ) zero-point energy": -16.7, "heating to 298 K": -0.4}, "PBE0-D3(BJ)_entropy_at_298_K_J_per_mol_K": -5, "ωB97M-V_Gibbs_energy_at_1_bar_kJ_per_mol": {"298 K": 287, "500 K": 287, "700 K": 287}, "D3(BJ)_dispersion's_part_of_PBE0's_value_kJ_per_mol": -1.5}, "saddle_in_PBE0-D3(BJ)": {"imaginary_wavenumber_cm⁻¹": 966, "breaking": [{"bond": "C–H", "length_Å": 1.751, "order": 0.26}, {"bond": "N–C", "length_Å": 1.601, "order": 0.8}], "forming": [{"bond": "N–H", "length_Å": 1.13, "order": 0.58}], "moving_hydrogen's_intrinsic_charge_e": 0.29, "centre's_intrinsic_charge_e": 0.73, "atoms_Å": "Si 0.000 0.000 0.000; H 0.214 -1.371 0.524; H -1.389 0.174 -0.473; H 0.963 0.286 -1.087; C 2.652 1.622 1.109; C 1.496 1.283 2.024; N 0.201 1.182 1.327; C -1.015 1.204 2.367; C -1.419 2.619 2.307; H 2.447 2.533 0.545; H 2.867 0.822 0.398; H 3.552 1.788 1.703; H 1.680 0.352 2.563; H 1.361 2.078 2.765; H -1.740 0.477 1.990; H -0.594 0.829 3.302; H -1.247 3.194 3.213; H -0.166 2.236 1.145; H -2.409 2.796 1.894"}}, "rates": {"method": "Transition-state theory for this one path, with no tunnelling or recrossing. It's capped where the step or its reverse would outrun the collisions of hard spheres 5 Å across. It's the forward rate alone, in the high-pressure limit, so a small molecule at a reactor's pressure can be far slower, and a surface far faster. The rates aren't checked against measurements, and an error of 10 kJ/mol changes one 8-fold at 300 °C. The methods share their entropies, whose error can be tenfold too, and isn't in the spread.", "200 °C": {"log10_of_the_rate_per_s": {"ωB97M-V": -18.7, "PBE0-D3(BJ)": -18.1, "r²SCAN-D4": -17.4, "ωB97M(2)": -18.9, "CCSD(T)": -18.8}, "spread_across_methods_in_powers_of_ten": 1.5, "in_ωB97M-V": {"set_by": "the saddle", "ΔH_kJ_per_mol": 286, "log10_of_the_prefactor_of_exp(−ΔH/RT)_per_s": 12.9}}, "300 °C": {"log10_of_the_rate_per_s": {"ωB97M-V": -13.1, "PBE0-D3(BJ)": -12.6, "r²SCAN-D4": -12.0, "ωB97M(2)": -13.2, "CCSD(T)": -13.1}, "spread_across_methods_in_powers_of_ten": 1.2, "in_ωB97M-V": {"set_by": "the saddle", "ΔH_kJ_per_mol": 286, "log10_of_the_prefactor_of_exp(−ΔH/RT)_per_s": 13.0}}, "400 °C": {"log10_of_the_rate_per_s": {"ωB97M-V": -9.2, "PBE0-D3(BJ)": -8.7, "r²SCAN-D4": -8.2, "ωB97M(2)": -9.2, "CCSD(T)": -9.2}, "spread_across_methods_in_powers_of_ten": 1.1, "in_ωB97M-V": {"set_by": "the saddle", "ΔH_kJ_per_mol": 287, "log10_of_the_prefactor_of_exp(−ΔH/RT)_per_s": 13.1}}}, "species": [{"species": "SiH3(NEt2)", "name": "(diethylamino)silane", "formula": "C4H13NSi", "spin": "singlet", "starts_relaxed": {"by the learned potential": 32, "by DFT, until clearly higher": 3}, "in_PBE0-D3(BJ)": {"bonds_to_the_centre": [{"ligand": "H", "count": 2, "distances_Å": {"Si–H": 1.486}, "bond_order": 0.94, "relaxed_force_constant_N_per_m": 279, "ligand's_intrinsic_charge_e": -0.14}, {"ligand": "H", "count": 1, "distances_Å": {"Si–H": 1.497}, "bond_order": 0.89, "relaxed_force_constant_N_per_m": 264, "ligand's_intrinsic_charge_e": -0.17}, {"ligand": "NEt2", "count": 1, "distances_Å": {"Si–N": 1.716}, "bond_order": 0.9, "relaxed_force_constant_N_per_m": 422, "ligand's_intrinsic_charge_e": -0.33}], "angles_degrees": {"H–Si–H": [107, 111], "H–Si–N": [108, 116]}, "centre's_charge_e": {"intrinsic": 0.78, "Bader": 2.83}, "dipole_moment_D": 1.19, "highest_filled_level_eV": -6.34, "orbital_gap_eV": 6.12, "zero_point_energy_kJ_per_mol": 431.2, "entropy_at_298_K_J_per_mol_K": 389, "strongest_harmonic_infrared_bands_[cm⁻¹,km/mol]": [[972, 349], [1232, 136], [2149, 175], [2213, 217], [3125, 86]], "atoms_Å": "Si 0.000 0.000 0.000; H 1.128 -0.502 -0.828; H -1.266 -0.701 -0.338; H -0.195 1.442 -0.351; C 2.005 1.199 2.777; C 1.722 -0.152 2.136; N 0.367 -0.321 1.645; C -0.693 -0.312 2.636; C -0.598 -1.451 3.636; H 1.388 1.362 3.662; H 1.808 2.013 2.076; H 3.050 1.262 3.088; H 2.402 -0.301 1.293; H 1.956 -0.949 2.850; H -0.728 0.644 3.178; H -1.646 -0.389 2.105; H -1.461 -1.437 4.306; H -0.575 -2.414 3.122; H 0.296 -1.376 4.257"}}, {"species": "SiH3(NHEt)", "name": "(ethylamino)silane", "formula": "C2H9NSi", "spin": "singlet", "starts_relaxed": {"by the learned potential": 24, "by DFT, until clearly higher": 3}, "in_PBE0-D3(BJ)": {"bonds_to_the_centre": [{"ligand": "H", "count": 3, "distances_Å": {"Si–H": 1.487}, "bond_order": 0.93, "relaxed_force_constant_N_per_m": 278, "ligand's_intrinsic_charge_e": -0.14}, {"ligand": "NHEt", "count": 1, "distances_Å": {"Si–N": 1.715}, "bond_order": 0.91, "relaxed_force_constant_N_per_m": 406, "ligand's_intrinsic_charge_e": -0.35}], "angles_degrees": {"H–Si–H": [107, 108, 111], "H–Si–N": [107, 109, 115]}, "centre's_charge_e": {"intrinsic": 0.79, "Bader": 2.83}, "dipole_moment_D": 1.26, "highest_filled_level_eV": -6.79, "orbital_gap_eV": 6.56, "zero_point_energy_kJ_per_mol": 282.2, "entropy_at_298_K_J_per_mol_K": 333, "strongest_harmonic_infrared_bands_[cm⁻¹,km/mol]": [[966, 137], [984, 124], [1171, 98], [2161, 178], [2226, 122]], "atoms_Å": "Si 0.000 0.000 0.000; H 0.085 -1.297 -0.721; H -1.171 0.023 0.912; H -0.201 1.056 -1.039; C 3.747 -0.377 1.472; C 2.753 0.095 0.429; N 1.408 0.181 0.963; H 3.781 0.318 2.315; H 4.753 -0.438 1.052; H 3.466 -1.358 1.855; H 3.090 1.053 0.009; H 2.737 -0.614 -0.405; H 1.343 0.750 1.792"}}, {"species": "C2H4", "name": "ethylene", "formula": "C2H4", "smiles": "C=C", "spin": "singlet"}], "run_times": ["search over shapes, conformers and spins, with the learned potential OrbMol-v2, 3 runs (6 to 19 atoms): 14 to 46 s each on 4 vCPUs (AMD EPYC).", "PBE0-D3(BJ) relaxations and vibrations, in the DFT code (19 atoms): 48 s on 8 vCPUs (AMD EPYC).", "single points in four functionals, with PBE0's charges and bond orders, in the DFT code, 2 runs (19 atoms): 47 to 82 s each on 8 vCPUs (AMD EPYC).", "PBE0-D3(BJ) relaxations and vibrations, in the DFT code, 2 runs (6 to 13 atoms): 10 to 34 s each on 4 vCPUs (AMD EPYC).", "single points in four functionals, with PBE0's charges and bond orders, in the DFT code, 2 runs (6 to 13 atoms): 17 to 45 s each on 4 vCPUs (AMD EPYC).", "CCSD(T) in a triple-zeta basis, and MP2 in a quadruple-zeta one, in the DFT code, 3 runs (13 to 19 atoms): 23 to 175 s each on 16 vCPUs (AMD EPYC).", "CCSD(T) in a triple-zeta basis, and MP2 in a quadruple-zeta one, in the DFT code (6 atoms): 5 s on 4 vCPUs (AMD EPYC).", "search for the saddle point, with the learned potential OrbMol-v2 (19 atoms): 274 s on 4 vCPUs (AMD EPYC).", "PBE0-D3(BJ) saddle search and vibrations, in the DFT code (19 atoms): 72 s on 8 vCPUs (AMD EPYC)."]}